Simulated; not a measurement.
{"formula": "Ba4Cu3ScO9", "space_group": "Pm-3n", "property": "lattice thermal conductivity", "of": {"temperature_K": 300}, "method": {"name": "the phonons' Boltzmann equation with three-phonon, four-phonon and isotope scattering but none by electrons, and wave-like tunnelling between branches, on forces from r²SCAN", "program": "The DFT code, phono3py 4.13 and FourPhonon 1.3, with our own scripts for the force constants", "known_error": "In our test on six metals, against the lattice's part in published calculations that have the electrons' scattering, three came within 15% and three were about 2 to 4 times too high, and four carbides and nitrides that we checked for their high values were 4 to 9 times too high."}, "notes": ["The crystal is taken as perfectly ordered, and any mixing of its elements on one kind of site, as in a solid solution, would usually lower the conductivity, and greatly if their masses differ widely.", "The conductivity is a mean over directions, for the perfect lattice as it is at 0 K, whether or not that survives to this temperature.", "The force constants were fitted to the forces in 26 randomly displaced supercells, without the long-range forces of Born charges, which need a gap.", "In r²SCAN the crystal has no gap, or one of under 0.1 eV. Heat that electrons carry, which is most of a good metal's, is left out, and so is their scattering of phonons. In our test, InAs, InSb and black phosphorus, whose calculated gaps are under 0.1 eV, came within 13% of their measured conductivities. Cu, TiC and θ-TaN came within 15% of the lattice's part in published calculations that have that scattering, but W was 4 times as high. Al was about 2 to 3.5 times as high as published even without it. TiN, HfN, TaC and NbC, which were checked for their high values, were 4 to 9 times as high as published lattice parts.", "The strongest bonds set the cubic forces' share, which says little of a loosely held atom.", "The carriers' medians are weighted by the heat that each mode carries, and that of the free path needn't be the product of the other two. These medians follow whichever modes still carry the heat, so more scattering can raise them.", "Branches are counted from the lowest at each wavevector.", "The phonons' mesh has 125 wavevectors, and a listed mode's share of the heat is that of all its equivalent wavevectors together. The modes nearest Γ also stand for the longer waves that the mesh misses, so their shares, and those of the lowest frequencies, depend on the mesh.", "Tunnelling between branches is in the conductivity, and is left out of the shares of the heat and of the medians.", "The heat capacity and the diffusivity too are the vibrations' alone.", "The supercells' electrons are smeared by 0.2 eV, which weakens any anomaly that comes from the Fermi surface.", "Wavevectors q are in the reciprocal axes of the conventional cell."], "caution": "The crystal's structure or ground state is in some doubt; see the notes after the results.", "structure": {"cell": {"a": 7.938}, "sites": [["Ba", "8e", 0.25, 0.25, 0.25], ["Cu", "6b", 0, 0.5, 0.5], ["Sc", "2a", 0, 0, 0], ["O", "6c", 0.25, 0, 0.5], ["O", "12f", 0.2665, 0, 0]], "relaxed_in": "r²SCAN", "starting_structure": "a guess, made by putting other elements into another crystal's structure, and relaxing or resizing it with learned potentials"}, "values": {"conductivity_W_per_m_K": 4.3, "isotopically_pure_conductivity_W_per_m_K": 4.3, "conductivity_in_100_nm_grains_W_per_m_K": 3.1, "frequency_below_which_heat_is_carried_in_100_nm_grains_cm-1": {"50%": 65, "90%": 177}, "percent_of_heat_by_the_lowest_three_branches_in_100_nm_grains": 63, "lattice_thermal_diffusivity_mm2_per_s": 1.8, "isochoric_heat_capacity_MJ_per_m3_K": 2.4, "heat_carriers": {"median_free_path_nm": 36, "median_speed_km_per_s": 2.9, "median_lifetime_ps": 11, "percent_of_heat_capacity_that_carries_half_the_heat": 0.71}, "frequency_below_which_heat_is_carried_cm-1": {"50%": 61, "90%": 149}, "percent_of_heat_by_frequency_cm-1": {"0 to 50": 38, "50 to 75": 31, "75 to 100": 15, "100 to 125": 4, "125 to 150": 2, "150 to 175": 3, "175 to 200": 2, "200 to 225": 1, "over 225": 4}, "percent_of_heat_by_branch": {"1": 23, "2": 24, "3": 27, "4": 3, "5": 0, "6": 0, "7 to 102": 23}, "modes_that_carry_the_most_heat": [{"branch": 3, "at": "q = (1/5, 0, 0)", "equivalent_wavevectors": 6, "frequency_cm-1": 48, "speed_km_per_s": 5.3, "lifetime_ps": 21, "percent_of_heat": 11.2}, {"branch": 3, "at": "q = (1/5, 1/5, 0)", "equivalent_wavevectors": 12, "frequency_cm-1": 65, "speed_km_per_s": 4.9, "lifetime_ps": 13, "percent_of_heat": 9.8}, {"branch": 1, "at": "q = (1/5, 0, 0)", "equivalent_wavevectors": 6, "frequency_cm-1": 26, "speed_km_per_s": 3.0, "lifetime_ps": 38, "percent_of_heat": 6.5}, {"branch": 2, "at": "q = (1/5, 0, 0)", "equivalent_wavevectors": 6, "frequency_cm-1": 26, "speed_km_per_s": 3.0, "lifetime_ps": 38, "percent_of_heat": 6.5}, {"branch": 2, "at": "q = (1/5, 1/5, 0)", "equivalent_wavevectors": 12, "frequency_cm-1": 38, "speed_km_per_s": 3.0, "lifetime_ps": 17, "percent_of_heat": 5.0}, {"branch": 1, "at": "q = (1/5, 1/5, 0)", "equivalent_wavevectors": 12, "frequency_cm-1": 36, "speed_km_per_s": 2.9, "lifetime_ps": 18, "percent_of_heat": 4.8}, {"branch": 2, "at": "q = (2/5, 1/5, 0)", "equivalent_wavevectors": 24, "frequency_cm-1": 57, "speed_km_per_s": 2.6, "lifetime_ps": 11, "percent_of_heat": 3.6}, {"branch": 10, "at": "q = (2/5, 1/5, 0)", "equivalent_wavevectors": 24, "frequency_cm-1": 94, "speed_km_per_s": 3.4, "lifetime_ps": 5.5, "percent_of_heat": 3.4}], "heat_capacity_weighted_anharmonic_linewidth_percent_of_frequency": 2.4, "cubic_forces_at_classical_thermal_displacements_percent_of_harmonic": 17, "four_phonon_percent_of_heat_carrying_phonons_scattering": 4, "tunnelling_percent_of_conductivity": 11}, "ground_state": {"method": "r²SCAN", "program": "dft", "energy_above_hull_meV_per_atom": 0, "magnetic_order": "none"}, "notes_on_the_results": {"notes": ["The conductivity would be 4% higher without four-phonon scattering, and unchanged in the relaxation-time approximation.", "Our own correction for the longest sound waves, which phono3py's mesh samples poorly, gives 17% of the conductivity.", "The grains' walls are taken to scatter every phonon. The conductivity in grains includes 0.46 W/(m K) of tunnelling, which was calculated again with the walls' scattering added to the modes' widths.", "Tunnelling isn't calculated again for the mean values without four-phonon scattering and with one isotope of each element, but is held at 0.46 W/(m K).", "By the fitted force constants, the lowest optical mode at Γ is 87 cm⁻¹, with 99% of its kinetic energy on Ba; and the lowest mode of the waves that double the cell, at X, is 59 cm⁻¹, moving the atoms mostly across the wavevector, with 69% of its kinetic energy on Ba, 15% on Cu and 14% on O. A mode can be low because its atoms are heavy, so these shares needn't show which atom is held most loosely.", "A separate calculation of its harmonic spectrum, by frozen waves, found no imaginary mode at its own wavevectors.", "The remaining notes are on the crystal's structure and ground state.", "By the formula's charges, there are holes on its Cu or its anions, which r²SCAN may spread too far. So the real crystal may have moments or a gap, as most other salts with such holes do in our calculations."]}, "run_times": {"this_property": ["Drawing of randomly displaced supercells: 2 s on 4 vCPUs (AMD EPYC).", "r²SCAN single point, 30 runs: from 62 s (102 atoms, 18 k-points) to 3.7 min (170 atoms, 18 k-points) on 16 vCPUs (AMD EPYC), summing to 63 min.", "phono3py and FourPhonon, phonon Boltzmann transport with three-phonon scattering and randomly sampled four-phonon processes, after a fit of force constants to given forces (34 atoms, 125 three-phonon q-points): 62 s on 16 vCPUs (Intel Xeon).", "Together these used 17 vCPU-hours."]}}